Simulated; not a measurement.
{"formula": "MnCu4", "space_group": "I4/m", "property": "magnetocrystalline anisotropy and orbital moments", "method": {"name": "r²SCAN with spin–orbit coupling, in the projected form, by second variation, summed by tetrahedra", "program": "dft", "known_error": "On 20 ferromagnetic metals in our tests, given their measured structures and orders, it had the measured easy direction for 16 and the anisotropy constant within a factor of two for 10, but another order can reverse its sign. r²SCAN has no unique form for spins that can tilt. On 60 random magnets with small cells, in the DFT code but with smearing, older PAW data and coarser k-meshes, the spin–orbit part in its multicollinear form, which we trust less, differed from the projected form's by a median of 21%, and had the other sign for 6. In the projected form, second variation came within 10% of self-consistent runs for 56 of the 58 of those that had both."}, "notes": ["The anisotropy field is 2K/M, the magnetic hardness is √(K/μ₀M²), and the bound on the energy product is for a coercivity as large as that field.", "The anisotropy is for 0 K, and includes the dipolar energy. We haven't tested the orbital moments against measurements.", "The remaining notes are on the crystal's structure and ground state.", "r²SCAN can give a metal moments that are too large, or that the real one lacks, and can choose the wrong order."], "caution": "Some of these results are doubtful; see the notes after them.", "values": {"anisotropy_constant_MJ_per_m3": 0.054, "anisotropy_energy_meV_per_magnetic_atom": 0.02, "easy_axis": "c", "direction_is_clear_of_the_k_point_error": true, "anisotropy_field_T": 0.17, "magnetic_hardness_parameter": 0.34, "bound_on_the_energy_product_kJ_per_m3": 84, "spin_magnetisation_T": 0.78, "orbital_moments_μB": {"spins along c": {"Mn": 0.01, "Cu": 0.004}, "spins along a": {"Mn": 0.012, "Cu": 0.004}}}, "structure": {"cell": {"a": 5.789, "c": 3.593}, "sites": [["Mn", "2a", 0, 0, 0], ["Cu", "8h", 0.1973, 0.4013, 0]], "relaxed_in": "r²SCAN", "starting_structure": "a calculated one from the Alexandria database"}, "ground_state": {"method": "r²SCAN", "program": "dft", "energy_above_hull_meV_per_atom": 0, "magnetic_order": "ferromagnetic"}, "notes_on_the_results": {"notes": ["Spin–orbit coupling is added to the collinear state by second variation. In r²SCAN the spin moments within atomic spheres are Mn 3.83, Cu 0.04 μB.", "The easy axis is c. Spins at right angles to it, along a, cost 0.0203 meV per magnetic atom more, so K = 0.054 MJ/m³, to within about 0.003 from the k-points and how they are summed.", "In meV per magnetic atom, the energy along a less that along c is made of −0.0001 from spin–orbit coupling in second variation with smearing, −0.0001 from removing the smearing and +0.0206 from the dipolar fields between the atoms (without a sample's shape). Half the change in each element's spin–orbit energy is Mn −0.0116, Cu +0.0112. That splits what two elements cause together equally between them, and would add up to the first part if second order were exact. The shares leave out what removing the smearing adds, so they are at best a rough guide to which element causes the anisotropy.", "Orbital moments are means over a site's atoms, projected on orthogonalised (Löwdin) atomic orbitals, in second variation, and positive where parallel to the atom's spin.", "The elements' parts nearly cancel, so second variation may be far off a self-consistent result.", "The dipolar part is summed over the spin density of the run without spin–orbit coupling. It leaves out each atom's field on itself, taking an atom to be all the points that lie nearest to it. With touching spheres as the atoms, it would be +0.0197 meV per magnetic atom, in place of +0.0206.", "In its projected form, r²SCAN sees the spin density only along the direction that is being tested, so a tilt of the spins away from that direction has no exchange field.", "By the DFT code's own check, second variation's spin–orbit part may be off even in sign, through terms of higher order in the coupling or too coarse a k-mesh.", "The finest k-mesh has 9,720 points. The directions' energies are summed on it by tetrahedra, which have no smearing but converge more slowly with the k-mesh. The density, the spin and orbital moments and the elements' shares have a Gaussian smearing of 0.1 eV. The PAW data and the cutoff, of 528 eV, are the defaults of the DFT code."]}, "run_times": {"this_property": ["r²SCAN single point (5 atoms, 1,215 k-points, spin-polarised): 18 s on 4 vCPUs (Intel Xeon).", "NumPy and SciPy, dipolar sum over the spin density: 2 s on 4 vCPUs (Intel Xeon).", "r²SCAN single point with force-theorem magnetic anisotropy, continued from the converged state (5 atoms, 1,215 k-points, 9,720-point k-mesh for the non-self-consistent bands, spin-polarised): 2.8 min on 4 vCPUs (Intel Xeon).", "Together these used 13 vCPU-minutes."]}}